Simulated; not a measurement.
{"formula": "Sc3Ir2Ga4", "space_group": "C2/m", "property": "Bader charges", "method": {"name": "r²SCAN, with Bader's analysis of the density", "program": "our DFT code", "known_error": "In our tests on over 100 crystals, our DFT code's and VASP's mean charges of an element differed by 0.01 e in the median, and by about 0.3 e at most, in perchlorates, where our DFT code's match a calculation with all the electrons."}, "notes": ["Sites are numbered by element in the order of the structure's list, and are given only where an element's atoms differ by 0.05 e or more.", "A Bader charge is not an oxidation state: in a salt it's usually smaller, and in an alloy it also counts how the atoms share the space.", "Our own script averages the atoms' charges, and gives any maximum of the density on a bond between two like atoms of a non-metal or metalloid to those atoms.", "Electrons between the atoms, as in an electride, count as an atom's unless the density has a maximum there.", "The values leave out spin–orbit coupling."], "values": {"mean_charges_e": {"Sc": 1.58, "Ir": -1.87, "Ga": -0.25}, "charges_of_unlike_sites_e": {"Ga1": -0.17, "Ga2": -0.33}, "mean_basin_volumes_Å3": {"Sc": 10.8, "Ir": 25.3, "Ga": 17.5}}, "structure": {"cell": {"a": 9.893, "b": 4.4, "c": 8.056, "beta": 119.12}, "sites": [["Sc", "2a", 0, 0, 0], ["Sc", "4i", 0.3325, 0, 0.339], ["Ir", "4i", 0.3944, 0, 0.7264], ["Ga", "4i", 0.0797, 0, 0.4087], ["Ga", "4i", 0.3132, 0, 0.9771]], "relaxed_in": "r²SCAN", "starting_structure": "a calculated one from the Alexandria database"}, "ground_state": {"method": "r²SCAN", "program": "our DFT code", "energy_above_hull_meV_per_atom": 33, "magnetic_order": "none"}, "run_times": {"this_property": ["Our DFT code, r²SCAN single point with Bader charges (9 atoms, 576 k-points): 15 s on 16 vCPUs (AMD EPYC)."]}}